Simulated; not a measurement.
{"formula": "C16H14", "space_group": "C2/c", "property": "band gap", "method": {"name": "HSE06, without phonons or spin–orbit coupling, but for the values that name the coupling", "program": "dft", "known_error": "In our tests on crystals of molecules or rare-gas atoms, HSE06's gap was 2 to 4.6 eV narrower than our G₀W₀'s and 3.8 narrower than one measured band gap, though 0.3 above one edge of absorption."}, "notes": ["HSE06's band edges were sought on its k-mesh, at points where the ground state's bands lie at or near their edges, and where its own levels pointed to a narrower gap. So a place that symmetry doesn't fix is usually taken from those bands, and is only rough.", "Coordinates of k are in the reciprocal axes of the conventional cell."], "structure": {"cell": {"a": 15.973, "b": 6.044, "c": 10.013, "beta": 100.13}, "sites": [["C", "8f", 0.0528, 0.2342, 0.0961], ["C", "8f", 0.0697, 0.2949, 0.9511], ["C", "8f", 0.1159, 0.0343, 0.1021], ["C", "8f", 0.1282, 0.3876, 0.1606], ["C", "8f", 0.1322, 0.0943, 0.9569], ["C", "8f", 0.145, 0.4487, 0.0156], ["C", "8f", 0.1912, 0.1879, 0.1669], ["C", "8f", 0.2084, 0.2475, 0.0208], ["H", "8f", 0.0095, 0.2294, 0.3741], ["H", "8f", 0.0208, 0.3383, 0.865], ["H", "8f", 0.1043, 0.1318, 0.6368], ["H", "8f", 0.1261, 0.5046, 0.2426], ["H", "8f", 0.1345, 0.0228, 0.3749], ["H", "8f", 0.1575, 0.3853, 0.4812], ["H", "8f", 0.2403, 0.1467, 0.2532]], "relaxed_in": "r²SCAN+rVV10", "starting_structure": "a measured one from the Crystallography Open Database"}, "values": {"band_gap_eV": 6.17, "gap_type": "indirect", "valence_top_at": "zone-boundary point k = (0.5, 0.5, −0.5)", "conduction_bottom_at": "near k = (0.47, 0, −0.49)", "least_direct_gap_eV": 6.24, "least_direct_gap_at": "near k = (0.67, 0.02, −0.5)", "band_gap_with_spin_orbit_eV": 6.17}, "ground_state": {"method": "r²SCAN+rVV10", "program": "dft", "energy_above_hull_meV_per_atom": 510, "band_gap_eV": 5.08, "magnetic_order": "none"}, "notes_on_the_results": {"notes": ["Spin–orbit coupling doesn't change the gap in r²SCAN on this structure, and so is taken not to change HSE06's.", "The remaining notes are on the crystal's structure and ground state.", "Its volume ends 7% smaller than in the measured structure from which it began. The calculation leaves out thermal and zero-point expansion."]}, "run_times": {"this_property": ["HSE06 single point with band energies (60 atoms, 15 k-points, bands at 7 k-points): 17 s on 16 vCPUs (AMD EPYC).", "r²SCAN single point, 2 runs (60 atoms): 8 s (24 k-points) and 13 s (72 k-points) on 16 vCPUs (Intel Xeon).", "r²SCAN single point with band energies, 3 runs (60 atoms, 24 k-points): from 9 s (bands at 53 k-points) to 32 s (bands at 56 k-points) on 16 vCPUs, summing to 54 s.", "r²SCAN+SOC single point with band energies (60 atoms, 24 k-points, with a search for the band edges over many further k-points): 31 s on 16 vCPUs (Intel Xeon).", "Together these used 33 vCPU-minutes.", "Of these, the runs added for a study of the band edges with spin–orbit coupling (methods run: r²SCAN, r²SCAN+SOC) used 28 vCPU-minutes.", "A calculation may also rest on runs that weren't added for it."]}}